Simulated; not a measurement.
{"formula": "Ag6MnGeS8", "space_group": "F-43m", "property": "orbital make-up of the electronic states", "method": {"name": "r²SCAN, with Löwdin's projections of the states", "program": "our DFT code", "known_error": "In our tests on 61 crystals, our DFT code and VASP agreed within 0.05 eV on a centre and 1 point on a share nine times in ten, but another choice of orbitals often changes a share by 10 to 60% of itself, and typically moves a centre by 0.1 eV, or by 0.3 for an early metal's d and 0.7 for a metal's p."}, "notes": ["Our DFT code projects the states on free atoms' orbitals, made orthogonal by Löwdin's method, and our own script averages over energy, so counts and shares are approximate.", "A shell's centre is the mean energy of the middle 80% of its filled states, over all its element's atoms, and its marks are the means around their 10% and 90% points. Its count includes its share of the bonds, so a formally empty shell has one too.", "Energies are from the Fermi level, and states are counted down to −12 eV, or −17 for Ge 4s, Ge 4p and S 3p. A shell may have gaps between its marks, so its centre is a mean and needn't be a level. Weight in a distant band can pull a mark far out, and the centre too.", "Densities of states are of both spins, and are converged to about 5%, except beside narrow peaks and in dips. Those at the Fermi level are averaged over about 0.1 eV, so beside a steep edge they take in its tail.", "The rest of the states lies in shells that aren't named, such as most elements' outer s, or in no orbital, as between the atoms. Most metals' empty p shells aren't projected on, so their neighbours' counts and shares take in part of that weight.", "The remaining notes are on the crystal's structure and ground state.", "Without a U, r²SCAN can turn an insulating sulfide or selenide with moments into a metal, as r²SCAN did GaV₄S₈ in our tests, though most such metals had no gap in HSE06 either.", "r²SCAN can give a metal moments that are too large, or that the real one lacks, and can choose the wrong order."], "structure": {"cell": {"a": 11.213}, "sites": [["Ag", "24f", 0.2439, 0, 0], ["Mn", "4c", 0.25, 0.25, 0.25], ["Ge", "4d", 0.75, 0.75, 0.75], ["S", "16e", 0.1386, 0.1386, 0.1386], ["S", "16e", 0.6352, 0.6352, 0.6352]], "relaxed_in": "r²SCAN", "starting_structure": "a calculated one, made by putting other elements into a structure from the Materials Project or the Crystallography Open Database and relaxing it with the learned potential PET-OMat"}, "values": {"filled_shells": {"Ag 4d": {"electrons_per_atom": 9.7, "centre_eV": -3.63, "lower_mark_eV": -4.9, "upper_mark_eV": -1.7}, "Mn 3d": {"electrons_per_atom": 5.4, "centre_eV": -3.08, "lower_mark_eV": -4.9, "upper_mark_eV": -0.8}, "Ge 4s": {"electrons_per_atom": 1.2, "centre_eV": -10.55, "lower_mark_eV": -14.5, "upper_mark_eV": -6.8}, "Ge 4p": {"electrons_per_atom": 2.2, "centre_eV": null, "lower_mark_eV": null, "upper_mark_eV": -2.3}, "S 3p": {"electrons_per_atom": 4.7, "centre_eV": -3.23, "lower_mark_eV": -5.3, "upper_mark_eV": -0.6}}, "states_at_the_fermi_level_per_eV_per_atom": 0.48, "mean_states_per_eV_per_atom_in_ranges_from_the_fermi_level": {"−1.5 to 0 eV": 0.68, "−0.3 to 0 eV": 0.44, "0 to 0.3 eV": 0.37, "0 to 1.5 eV": 0.19}, "shares_at_the_fermi_level_percent": {"S 3p": 61, "Ag 4d": 21, "Mn 3d": 12, "the rest": 6}, "states_at_the_fermi_level_per_eV_per_atom_of_its_element": {"Ag 4d": 0.27, "Mn 3d": 0.9, "Ge 4s": 0.003, "Ge 4p": 0.019, "S 3p": 0.59}}, "ground_state": {"method": "r²SCAN", "program": "our DFT code", "energy_above_hull_meV_per_atom": 82, "magnetic_order": "ferromagnetic"}, "notes_on_the_results": {"notes": ["Part of Ge 4p lies far down, among the s bands, which pull its lower mark down to −13.1 eV, and can pull its centre too, which comes out at −6.83 eV, so neither is given as a value.", "Within 1.5 eV of the Fermi level the density of states, per eV and atom and averaged over about 0.1 eV, is highest (0.94) at −1.45 eV. It stays above half of that from −2.83 to −0.88 eV, which reaches beyond those 1.5 eV. Unaveraged, it is under 0.002, as in a gap or a very light band, from about +1.12 to +1.37 eV."]}, "run_times": {"this_property": ["Our DFT code, r²SCAN single point with density of states (16 atoms, 6×6×6 k-mesh, 10×10×10 k-mesh for the density of states, spin-polarised): 2.9 min on 16 vCPUs (AMD EPYC)."]}}